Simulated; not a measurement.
{"formula": "Ta2VF12", "space_group": "P-1", "property": "one free layer's structure and bands, and the energy to peel it off the crystal", "method": {"name": "r²SCAN+U+rVV10 (U = 1 eV on V), with HSE06 for the gap that is marked so", "program": "dft", "known_error": "Layers with moments or a Hubbard U are all but untested against measurement, and in our tests of r²SCAN+rVV10 on others its exfoliation energies lay within the wide scatter of measurements for three crystals and 35% under the one measurement for a fourth, the gaps of 11 monolayers were on average a fifth narrower than tunnelling spectra give on a substrate (which itself narrows them), and the ionisation energies of three dichalcogenides were within 0.15 eV of the usual values on a substrate, so that with the narrow gaps their affinities came out 0.4 to 0.6 eV too large, while wide-gap BN's ionisation energy was 1.5 eV too small. Those tests were all without HSE06."}, "notes": ["Here k is in the reciprocal vectors of the layer's cell.", "The layer's gap and levels depend on the Hubbard U, and on the program: in our tests on three such layers, two programs' gaps differed by 0.03 to 0.5 eV.", "The layer's other figures leave out spin–orbit coupling.", "The free layer keeps the order of spins that it has within the crystal, and no other was tried.", "The shortest contact between the crystal's layers is F–F.", "The layer was relaxed with about 14 Å of vacuum between its images, keeping its symmetry, and wasn't tested for distortions or unstable vibrations. Its cell is converged to about 0.3% by its stress, with any steps made between relaxations in fixed cells.", "The space group and the ground state are the bulk crystal's, as are the sizes of the errors in the later notes, though their warnings about the method hold for the layer too.", "The remaining notes are on the crystal's structure and ground state.", "In our tests on five chlorides and bromides, the gap in r²SCAN with a U was up to 1.5 eV too narrow. We have tested no fluoride, whose gap may be several eV too narrow.", "With spin–orbit coupling a gap in r²SCAN+U+rVV10 is usually too narrow, so it needn't be nearer the real one than the gap without.", "r²SCAN+U+rVV10 can choose the wrong magnetic order, or give one to a crystal that really has none."], "caution": "Some of these results are doubtful; see the notes after them.", "values": {"exfoliation_energy_meV_per_Å2": 17.6, "exfoliation_energy_meV_per_atom": 28, "layer_band_gap_eV": 2.17, "layer_gap_is_direct": null, "layer_least_direct_gap_within_one_spin_eV": 2.22, "layer_least_direct_gap_at": "a point near k = (0.57, −0.18)", "layer_band_gap_hse06_eV": 3.18, "layer_band_gap_with_spin_orbit_eV": 2.05, "layer_ionisation_energy_eV": 6.02, "layer_electron_affinity_eV": 3.85, "layer_magnetic_order": "ferromagnetic", "layer_net_moment_μB_per_formula_unit": 3.0, "layer_thickness_between_outermost_nuclei_Å": 7.54, "layer_strain_when_freed_percent": {"least": -0.5, "greatest": 0.2}, "layer_spacing_in_the_crystal_Å": 8.3, "shortest_contact_between_layers_Å": 2.78}, "structure": {"free_layer": {"layer_group_in_its_standard_setting": "p-1", "cell": {"a": 4.976, "b": 5.432, "gamma": 116.88}, "columns": ["element", "x", "y", "height_Å", "moment_within_its_sphere_μB"], "atoms": [["Ta", 0.1728, 0.3716, -2.282, 0.01], ["Ta", 0.8272, 0.6284, 2.282, 0.01], ["V", 0.5, 0.0, 0.0, 2.25], ["F", 0.417, 0.4871, -3.768, 0.0], ["F", 0.8669, 0.0716, -3.115, 0.0], ["F", 0.9884, 0.5996, -2.486, 0.0], ["F", 0.3806, 0.1605, -1.646, 0.0], ["F", 0.4634, 0.6664, -1.122, 0.01], ["F", 0.9416, 0.2283, -0.593, 0.01], ["F", 0.0584, 0.7717, 0.593, 0.01], ["F", 0.5366, 0.3336, 1.122, 0.01], ["F", 0.6194, 0.8395, 1.646, 0.0], ["F", 0.0116, 0.4004, 2.486, 0.0], ["F", 0.1331, 0.9284, 3.115, 0.0], ["F", 0.583, 0.5129, 3.768, 0.0]], "relaxed_in": "r²SCAN+U+rVV10 (U = 1 eV on V)"}, "bulk_crystal": {"cell": {"a": 4.986, "b": 5.422, "c": 8.702, "alpha": 74.42, "beta": 90.01, "gamma": 63.45}, "sites": [["Ta", "2i", 0.2603, 0.517, 0.7269], ["V", "1a", 0, 0, 0], ["F", "2i", 0.0293, 0.2628, 0.4528], ["F", "2i", 0.0066, 0.7367, 0.8653], ["F", "2i", 0.0675, 0.2681, 0.8019], ["F", "2i", 0.4597, 0.7391, 0.0691], ["F", "2i", 0.4499, 0.7475, 0.7087], ["F", "2i", 0.5358, 0.2652, 0.6283]], "relaxed_in": "r²SCAN+U+rVV10 (U = 1 eV on V)", "starting_structure": "a guess, made by putting other elements into another crystal's structure, and relaxing or resizing it with learned potentials"}}, "ground_state": {"method": "r²SCAN+U+rVV10", "program": "dft", "energy_above_hull_meV_per_atom": 0, "magnetic_order": "ferromagnetic", "kind_of_order_is_decided_in_this_method": false}, "notes_on_the_results": {"notes": ["The layer's gap comes out indirect, with its valence top at k = (0, 0.5) and its conduction bottom at k = (0.5, 0), but by under 0.1 eV, too little for the method to settle.", "In HSE06, by the DFT code, at the same positions and without spin–orbit coupling, the layer's gap is 3.18 eV. The crystal's gap in HSE06 is 3.05 eV.", "In the DFT code's r²SCAN+U+rVV10, the layer's gap is 2.05 eV with spin–orbit coupling and 2.17 eV without. The run with the coupling was started with the spins along the layer's normal.", "The remaining notes are on the crystal's structure and ground state.", "The crystal's relaxation moved far from the starting structure.", "The magnetic order is undecided, since the lowest states are too close to rank with confidence.", "The gap depends on the order: in r²SCAN+U+rVV10 and on the same k-points, another state, with opposed spins and no net moment, has a gap that is 0.06 eV wider."]}, "run_times": {"this_property": ["r²SCAN+U+rVV10 single point, 11 runs (15 atoms, spin-polarised): from 8 s to 13 s (both of those: 100 k-points) on 16 vCPUs (AMD EPYC), summing to 1.9 min.", "r²SCAN+U+rVV10 relaxation in a fixed cell, 5 runs (15 atoms, 25 k-points, spin-polarised, cell with vacuum): from 15 s (5 steps) to 27 s (7 steps) on 16 vCPUs, summing to 1.7 min.", "r²SCAN+U+rVV10 single point with band energies, 5 runs (15 atoms, spin-polarised, cell with vacuum): from 14 s (16 k-points, bands at 21 k-points) to 27 s (25 k-points, bands at 86 k-points) on 16 vCPUs (AMD EPYC), summing to 1.9 min.", "HSE06 single point with band energies (15 atoms, 20 k-points, bands at 7 k-points, spin-polarised, cell with vacuum): 47 s on 32 vCPUs (AMD EPYC).", "HSE06 single point with band energies (15 atoms, 40 k-points, bands at 7 k-points, spin-polarised): 54 s on 16 vCPUs (AMD EPYC).", "r²SCAN+U+rVV10+SOC single point with band energies, 2 runs (15 atoms, 16 k-points, cell with vacuum): 72 s (bands at 21 k-points) and 2.9 min (with a search for the band edges over many further k-points) on 16 vCPUs (AMD EPYC).", "Together these used 3.2 vCPU-hours."]}}